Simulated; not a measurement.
{"series": "The residual resistivity of aluminides with S on sites of Al, about 3 for each 100 of all the crystal's sites", "what_changes": "the host", "about": "These values are gathered from the members' own records, and the series may have further members that aren't given here. A pair of members is compared in the methods that have both. The methods disagree on it if two put it in opposite orders, each by more than any stated margin, and it's otherwise too close to tell if one is within that margin. Signs are counted likewise. A percentage is null where the mean size is within the margin. Agreement between methods doesn't show that they're right.", "quantities": [{"quantity": "the residual resistivity, in µΩ·cm", "methods_and_checks": ["The Kubo–Greenwood formula on plane-wave DFT in VASP, with our own extrapolation from an added scattering rate η to none, in three random supercells of about 200 sites, with their atoms at rest after relaxations by a learned potential and then PBEsol. The cells' scatter leaves a value unsure by several per cent or more, in all the methods alike, so close members' order is unsure. We didn't calculate whether a crystal would hold so much disorder. We compared about 680 of our results with about 3 defects for each 100 sites, in PBEsol, with the dilute limit by another method and program, which they needn't match exactly. In hosts with ample carriers, about 530 defects with no spin gave a median of 0.99 times that limit, with four fifths between 0.78 and 1.22 times, and all between 0.3 and 2.5. Another 70 weak scatterers, whose limit is under 5 µΩ·cm, gave 0.8 to 2.3 times, and 34 that were run with spin 0.2 to 1.9. In semimetals and other hosts with few carriers, 46 gave 0.1 to 3.3 times. That leaves out the cases that we call unresolved and ten whose guests lay in another place, and no larger amount was compared. The functionals share these errors, so their spread is no bound on them. This method narrowly passed its lab check on crystals. r²SCAN (or PBEsol, for three with moments) was off by a factor of 1.32 on average, where our limit for passing is 1.35, against the measured residual resistivities of 21 crystals with 2 to 26% of vacancies or solutes. It gave 0.6 to 1.3 times the measured value, but 3.5 times for one nitride whose perfect crystal is unstable. It put in the right order all ten pairs that differ only in amount, and whose measured values differ by over 20%. None had interstitials or exchanged atoms, and none was of NiAl, TiN, Ru, Mo, Rh or Ir."], "members": [{"member": "Al3Sc (L12), with 2.9 for each 100 of all its sites, which is 4% of its Al sites", "r²SCAN": 39.0, "PBEsol": 39.2, "LDA": 39.4}, {"member": "CuAl2 (θ phase), with 2.9 for each 100 of all its sites, which is 4% of its Al sites", "note": "In the relaxation up to 4 of a cell's atoms on sites moved by over 0.6 Å, so many of its defects may have changed their form, and the name says only how they began.", "r²SCAN": 26.2, "PBEsol": 23.9, "LDA": 23.3}, {"member": "NiAl (CsCl type), with 2.8 for each 100 of all its sites, which is 6% of its Al sites", "r²SCAN": 22.5, "PBEsol": 22.3, "LDA": 22.2}, {"member": "RuAl (CsCl type), with 2.8 for each 100 of all its sites, which is 6% of its Al sites", "r²SCAN": 9.4, "PBEsol": 9.2, "LDA": 9.2}], "agreement": {"margin": 2.0, "all methods": {"on_each_member's_sign": {"agree": 4, "disagree": 0}, "on_each_pair's_order": {"agree": 5, "disagree": 0, "too_close_to_tell": 1}}, "PBEsol against r²SCAN": {"on_each_member's_sign": {"agree": 4, "disagree": 0}, "on_each_pair's_order": {"agree": 5, "disagree": 0, "too_close_to_tell": 1}, "mean_difference": -0.625, "mean_absolute_difference_as_percent_of_the_mean_size": 3.0, "mean_absolute_difference_in_changes_between_members_as_percent_of_their_mean_size": 8.1}, "LDA against r²SCAN": {"on_each_member's_sign": {"agree": 4, "disagree": 0}, "on_each_pair's_order": {"agree": 5, "disagree": 0, "too_close_to_tell": 1}, "mean_difference": -0.75, "mean_absolute_difference_as_percent_of_the_mean_size": 3.9, "mean_absolute_difference_in_changes_between_members_as_percent_of_their_mean_size": 10.8}}}]}